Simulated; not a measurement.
{"formula": "Ba7In4", "space_group": "P-6m2", "property": "electric field gradients and quadrupole couplings", "method": {"name": "r²SCAN", "program": "dft", "known_error": "In our tests on 74 crystals, none a known magnet or with a U, 83 quadrupole couplings lay typically 10% from the measured ones, but small ones can be far off, and in four salts with nearly degenerate d orbitals Fe's Mössbauer splittings were mostly 1.6 to 3 times too large."}, "notes": ["The gradients are for atoms at rest. Vzz is the tensor's principal value of largest size. A coupling is the size of eQVzz/h, for the isotope's tabulated quadrupole moment Q (Stone, IAEA, INDC(NDS)-0833, 2021). A site's number counts its element's sites in the structure's order.", "Spin–orbit coupling is left out, which can move the gradients at and beside In. In our tests it moved some heavy elements' by next to nothing, and Bi's in Bi₂Se₃ by over half.", "The gradients are those of the magnetic state, whose order, uneven filling of the orbitals or slight distortion can give a site a gradient or an asymmetry that the structure's symmetry forbids. Where it makes a site's atoms differ, the largest is given. An NQR line leaves out the hyperfine field of that order, which would split it."], "caution": "Some of these results are doubtful; see the notes after them.", "structure": {"cell": {"a": 9.734, "c": 6.096}, "sites": [["Ba", "1a", 0, 0, 0], ["Ba", "3j", 0.5318, 0.4682, 0], ["Ba", "3k", 0.1844, 0.8156, 0.5], ["In", "1c", "1/3", "2/3", 0], ["In", "3k", 0.7729, 0.2271, 0.5]], "relaxed_in": "r²SCAN", "starting_structure": "a calculated one from the Alexandria database"}, "values": {"sites": {"Ba1": {"Vzz_1e21_V_per_m2": 2.22, "asymmetry": 0.0, "isotope": "137Ba", "quadrupole_coupling_size_MHz": 12.7, "highest_NQR_line_MHz": 6.33}, "Ba2": {"Vzz_1e21_V_per_m2": -8.25, "asymmetry": 1.0, "isotope": "137Ba", "quadrupole_coupling_size_MHz": 47.1, "highest_NQR_line_MHz": 27.1}, "Ba3": {"Vzz_1e21_V_per_m2": -2.67, "asymmetry": 0.81, "isotope": "137Ba", "quadrupole_coupling_size_MHz": 15.2, "highest_NQR_line_MHz": 8.42}, "In1": {"Vzz_1e21_V_per_m2": -6.53, "asymmetry": 0.0, "Vzz_axis": "along c", "isotope": "115In", "quadrupole_coupling_size_MHz": 122, "highest_NQR_line_MHz": 20.3}, "In2": {"Vzz_1e21_V_per_m2": -5.93, "asymmetry": 0.81, "Vzz_axis": "along c", "isotope": "115In", "quadrupole_coupling_size_MHz": 111, "highest_NQR_line_MHz": 17.4}}}, "ground_state": {"method": "r²SCAN", "program": "dft", "energy_above_hull_meV_per_atom": 46, "magnetic_order": "ferromagnetic", "kind_of_order_is_decided_in_this_method": false}, "notes_on_the_results": {"notes": ["By Löwdin's projections, In1's p orbital along the axis of Vzz holds 0.92 electrons, and the two across it 0.79 each on average; In2's p orbital along the axis of Vzz holds 0.85 electrons, and the two across it 0.72 each on average. These counts move charge from anions to cations, so they compare only between sites with like neighbours, and to about 0.03 electron. In our tests an imbalance of under 0.2 electron followed the gradient poorly.", "At Ba1, Ba2 and Ba3, a coarser mesh of k-points may change the gradient by up to a quarter, or by 0.04 × 10²¹ V/m² where it is small.", "Where the asymmetry is near 1, Vzz's sign and axis say little.", "The remaining notes are on the crystal's structure and ground state.", "The magnetic order is undecided, since no order with opposed spins was tried. DFT often gives a metal weak moments that the real one lacks, so this one's may not be real."]}, "run_times": {"this_property": ["r²SCAN single point with electric field gradients, 2 runs (11 atoms, spin-polarised): 78 s (200 k-points) and 2.2 min (539 k-points) on 16 vCPUs (AMD EPYC).", "r²SCAN single point (11 atoms, 200 k-points, spin-polarised): 77 s on 16 vCPUs (AMD EPYC).", "Together these used 77 vCPU-minutes."]}}